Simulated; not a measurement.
{"formula": "Li2BaMg(PO4)2", "space_group": "P-3", "property": "dielectric response", "method": {"name": "r²SCAN perturbation theory, at 0 K", "program": "dft", "known_error": "In our tests against measurements, in r²SCAN, electronic permittivities of main-group and closed-shell compounds were typically 4% too high (65 crystals), and static ones under 20 were 4% off (85, mostly measured at room temperature)."}, "notes": ["The indices and the reflectance, at normal incidence, hold well below the gap and above the vibrations, and the polarisability is by Clausius and Mossotti's relation. A single permittivity is a mean over directions, and the single index and the reflectance follow from the mean electronic permittivity. The principal indices are listed lowest first, and the birefringence is their spread.", "Tensors have x along a and y in the plane of a and b, and a Born tensor is that of the atom at its site's listed position, with a row for each direction of the field. An element's sites are numbered in the structure's order.", "The listed frequencies are harmonic, at Γ and transverse, with each degenerate set given once. Stability away from Γ wasn't calculated.", "The remaining notes are on the crystal's structure and ground state.", "The gap in r²SCAN is typically 20 to 30% too narrow, by our tests."], "structure": {"cell": {"a": 5.04, "c": 7.069}, "sites": [["Li", "2d", "1/3", "2/3", 0.2608], ["Ba", "1a", 0, 0, 0], ["Mg", "1b", 0, 0, 0.5], ["P", "2d", "1/3", "2/3", 0.7495], ["O", "2d", "1/3", "2/3", 0.9671], ["O", "6g", 0.0615, 0.3599, 0.6795]], "relaxed_in": "r²SCAN", "starting_structure": "a calculated one from the Materials Project"}, "values": {"static_permittivity": 8.43, "electronic_permittivity": 2.8, "ionic_permittivity": 5.63, "refractive_index": 1.67, "principal_refractive_indices": [1.661, 1.679, 1.679], "birefringence": 0.018, "reflectance_below_the_gap": 0.063, "electronic_polarisability_Å3_per_formula_unit": 13.9, "static_permittivity_tensor": [[8.0, 0, 0], [0, 8.0, 0], [0, 0, 9.28]], "electronic_permittivity_tensor": [[2.82, 0, 0], [0, 2.82, 0], [0, 0, 2.76]], "born_charges_e": [{"site": "Li", "mean": 1.09, "tensor": [[1.09, -0.05, 0], [0.05, 1.09, 0], [0, 0, 1.1]]}, {"site": "Ba", "mean": 2.66, "tensor": [[2.78, 0.07, 0], [-0.07, 2.78, 0], [0, 0, 2.41]]}, {"site": "Mg", "mean": 2.34, "tensor": [[2.22, 0.22, 0], [-0.22, 2.22, 0], [0, 0, 2.58]]}, {"site": "P", "mean": 3.23, "tensor": [[3.32, -0.17, 0], [0.17, 3.32, 0], [0, 0, 3.04]]}, {"site": "O1", "mean": -1.69, "tensor": [[-1.49, 0.01, 0], [-0.01, -1.49, 0], [0, 0, -2.1]]}, {"site": "O2", "mean": -1.71, "tensor": [[-1.39, -0.26, -0.11], [-0.31, -2.22, -0.27], [-0.13, -0.27, -1.51]]}], "infrared_active_frequencies_cm-1": [127, 170, 199, 228, 295, 300, 366, 413, 468, 550, 585, 945, 1013, 1031], "permittivity_that_each_adds": [1.13, 0.53, 0.19, 1.13, 1.15, 0.02, 0.23, 0.17, 0.33, 0.13, 0.15, 0.01, 0.33, 0.12], "other_optical_frequencies_cm-1": [171, 220, 227, 251, 323, 429, 478, 589, 590, 945, 1007, 1079], "highest_polar_longitudinal_frequency_cm-1": 1112}, "ground_state": {"method": "r²SCAN", "program": "dft", "energy_above_hull_meV_per_atom": 0, "magnetic_order": "none"}, "notes_on_the_results": {"notes": ["Of the 5.63 that the ions add to the mean permittivity, 1.15 comes from the vibration at 295 cm⁻¹ (kinetic energy 77% Mg and 20% O), 1.13 from that at 127 cm⁻¹ (62% Ba and 21% O) and 1.13 from that at 228 cm⁻¹ (74% Li and 23% O). The polar vibrations' mean frequency, weighted by what each adds and taken over inverse squares, is 205 cm⁻¹.", "The lowest optical vibration's kinetic energy is 62% Ba and 21% O, and the highest one's 54% O and 45% P.", "The structure's symmetry forbids piezoelectricity."]}, "run_times": {"this_property": ["r²SCAN DFPT Γ-point phonons, permittivity and Born charges with their ground state (14 atoms, 72 k-points, further k-points of its own for the field's response): 19 s on 16 vCPUs (Intel Xeon)."]}}